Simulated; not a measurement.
{"formula": "Rh4Zn2SnSi", "space_group": "P4/mmm", "property": "orbital make-up of the electronic states", "method": {"name": "r²SCAN, with Löwdin's projections of the states", "program": "our DFT code", "known_error": "In our tests on 61 crystals, our DFT code and VASP agreed within 0.05 eV on a centre and 1 point on a share nine times in ten, but another choice of orbitals often changes a share by 10 to 60% of itself, and typically moves a centre by 0.1 eV, or by 0.3 for an early metal's d and 0.7 for a metal's p."}, "notes": ["Our DFT code projects the states on free atoms' orbitals, made orthogonal by Löwdin's method, and our own script averages over energy, so counts and shares are approximate.", "A shell's centre is the mean energy of the middle 80% of its filled states, over all its element's atoms, and its marks are the means around their 10% and 90% points. Its count includes its share of the bonds, so a formally empty shell has one too.", "In our tests against measurement (in arXiv:1505.05245 and arXiv:2007.11150), r²SCAN put the d states of Zn and Cd 1.6 to 3.2 eV too high.", "Energies are from the Fermi level, and states are counted down to −12 eV, or −17 for Zn 3d, Sn 5s, Sn 5p and Si 3p. A shell may have gaps between its marks, so its centre is a mean and needn't be a level. Weight in a distant band can pull a mark far out, and the centre too.", "Densities of states are of both spins, and are converged to about 5%, except beside narrow peaks and in dips. Those at the Fermi level are averaged over about 0.1 eV, so beside a steep edge they take in its tail.", "The rest of the states lies in shells that aren't named, such as most elements' outer s, or in no orbital, as between the atoms. Most metals' empty p shells aren't projected on, so their neighbours' counts and shares take in part of that weight.", "These states are calculated without spin–orbit coupling, which would split Sn 5p."], "structure": {"cell": {"a": 4.137, "c": 6.494}, "sites": [["Rh", "4i", 0, 0.5, 0.2277], ["Zn", "1a", 0, 0, 0], ["Zn", "1d", 0.5, 0.5, 0.5], ["Sn", "1b", 0, 0, 0.5], ["Si", "1c", 0.5, 0.5, 0]], "relaxed_in": "r²SCAN", "starting_structure": "a calculated one from the Open Quantum Materials Database"}, "values": {"filled_shells": {"Rh 4d": {"electrons_per_atom": 8.6, "centre_eV": -2.87, "lower_mark_eV": -5.6, "upper_mark_eV": -1.2}, "Zn 3d": {"electrons_per_atom": 10.0, "centre_eV": -7.67, "lower_mark_eV": -7.9, "upper_mark_eV": -6.7}, "Sn 5s": {"electrons_per_atom": 1.3, "centre_eV": -8.92, "lower_mark_eV": -10.5, "upper_mark_eV": -4.3}, "Sn 5p": {"electrons_per_atom": 2.9, "centre_eV": -4.58, "lower_mark_eV": -7.5, "upper_mark_eV": -1.5}, "Si 3p": {"electrons_per_atom": 2.8, "centre_eV": -4.87, "lower_mark_eV": -7.5, "upper_mark_eV": -1.9}}, "states_at_the_fermi_level_per_eV_per_atom": 0.27, "mean_states_per_eV_per_atom_in_ranges_from_the_fermi_level": {"−1.5 to 0 eV": 0.59, "−0.3 to 0 eV": 0.34, "0 to 0.3 eV": 0.25, "0 to 1.5 eV": 0.39}, "shares_at_the_fermi_level_percent": {"Rh 4d": 64, "Sn 5p": 10, "Si 3p": 8, "Sn 5s": 1, "Zn 3d": 1, "the rest": 16}, "states_at_the_fermi_level_per_eV_per_atom_of_its_element": {"Rh 4d": 0.35, "Zn 3d": 0.009, "Sn 5s": 0.027, "Sn 5p": 0.22, "Si 3p": 0.17}}, "ground_state": {"method": "r²SCAN", "program": "our DFT code", "energy_above_hull_meV_per_atom": 38, "magnetic_order": "none"}, "notes_on_the_results": {"notes": ["Within 1.5 eV of the Fermi level the density of states, per eV and atom and averaged over about 0.1 eV, is highest (1.44) at the lower end of that range. Within 1.5 eV of the Fermi level it is lowest (0.24) at +0.20 eV."]}, "run_times": {"this_property": ["Our DFT code, r²SCAN single point with density of states (8 atoms, 486 k-points, 2,560-point k-mesh for the density of states): 17 s on 16 vCPUs (AMD EPYC)."]}}